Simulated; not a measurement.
{"formula": "Sc4PBr6", "space_group": "Pbam", "property": "band gap", "method": {"name": "HSE06, without phonons or spin–orbit coupling", "program": "dft", "known_error": "In our tests HSE06 closed several narrow gaps, of up to 0.3 eV, and an optical one of 0.75 eV. A zero can also be false where the real crystal has a lower symmetry."}, "notes": ["The calculation keeps the crystal's symmetry, so it could miss a gap that needs orbitals or charges to order, or atoms to pair."], "structure": {"cell": {"a": 12.361, "b": 12.998, "c": 3.776}, "sites": [["Sc", "4g", 0.1233, 0.1515, 0], ["Sc", "4h", 0.1096, 0.9193, 0.5], ["P", "2a", 0, 0, 0], ["Br", "4g", 0.2433, 0.8273, 0], ["Br", "4h", 0.0114, 0.2586, 0.5], ["Br", "4h", 0.2396, 0.5764, 0.5]], "relaxed_in": "r²SCAN+rVV10", "starting_structure": "a guess, made by putting other elements into another crystal's structure, and relaxing or resizing it with learned potentials"}, "values": {"band_gap_eV": 0.0}, "ground_state": {"method": "r²SCAN+rVV10", "program": "dft", "energy_above_hull_meV_per_atom": 0, "band_gap_eV": 0.0, "magnetic_order": "none"}, "run_times": {"this_property": ["HSE06 single point with band energies (22 atoms, 24 k-points, bands at 7 k-points): 34 s on 32 vCPUs (AMD EPYC)."]}}